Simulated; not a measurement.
{"formula": "Li2Sn5", "space_group": "P4/mbm", "property": "electric field gradients and quadrupole couplings", "method": {"name": "r²SCAN", "program": "dft", "known_error": "In our tests on 74 crystals, 83 quadrupole couplings of various elements lay typically 10% from the measured ones, and within 25% four times in five, though small ones can be far off."}, "notes": ["The gradients are for atoms at rest. Vzz is the tensor's principal value of largest size. A coupling is the size of eQVzz/h, for the isotope's tabulated quadrupole moment Q (Stone, IAEA, INDC(NDS)-0833, 2021). A site's number counts its element's sites in the structure's order.", "Spin–orbit coupling is left out, which can move the gradients at and beside Sn. In our tests it moved some heavy elements' by next to nothing, and Bi's in Bi₂Se₃ by over half.", "The remaining notes are on the crystal's structure and ground state.", "r²SCAN puts grey tin, the reference for Sn, about 0.1 eV per atom too far below white tin, the metal (against the real difference in Mehl et al., arXiv:2010.07168). So a metal's formation energy can be about 0.1 eV too high for each Sn atom, as our fit to measured intermetallics also finds, with a wide scatter. That changes its energy above the hull only where elemental Sn is a competing phase."], "caution": "Some of these results are doubtful; see the notes after them.", "structure": {"cell": {"a": 10.269, "c": 3.115}, "sites": [["Li", "4g", 0.1749, 0.6749, 0], ["Sn", "2c", 0, 0.5, 0.5], ["Sn", "8j", 0.0687, 0.205, 0.5]], "relaxed_in": "r²SCAN", "starting_structure": "a measured one from the Crystallography Open Database"}, "values": {"sites": {"Li": {"Vzz_1e21_V_per_m2": -0.03}, "Sn1": {"Vzz_1e21_V_per_m2": -10.6, "asymmetry": 0.56}, "Sn2": {"Vzz_1e21_V_per_m2": 6.32, "asymmetry": 0.42}}}, "ground_state": {"method": "r²SCAN", "program": "dft", "energy_above_hull_meV_per_atom": 37, "magnetic_order": "none"}, "notes_on_the_results": {"notes": ["At Sn1 and Sn2, a coarser mesh of k-points may change the gradient by up to a quarter, or by 0.04 × 10²¹ V/m² where it is small.", "At Li the asymmetry comes out as 0.78, with Vzz at right angles to c, and 7Li's coupling and highest NQR line as 0.031 and 0.017 MHz. Only Vzz is given as a value, and it shows only that the gradient is near zero, since in a metal so small a one may be mostly the k-mesh's noise."]}, "run_times": {"this_property": ["r²SCAN single point with electric field gradients (14 atoms, 600 k-points): 12 s on 16 vCPUs (AMD EPYC).", "r²SCAN single point with electric field gradients (14 atoms, 256 k-points): 27 s on 4 vCPUs (AMD EPYC).", "Together these used 5.0 vCPU-minutes."]}}